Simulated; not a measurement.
{"formula": "Mn2C", "space_group": "Pbcn", "property": "electric field gradients and quadrupole couplings", "method": {"name": "r²SCAN", "program": "dft", "known_error": "In our tests on 74 crystals, none a known magnet or with a U, 83 quadrupole couplings lay typically 10% from the measured ones, but small ones can be far off, and in four salts with nearly degenerate d orbitals Fe's Mössbauer splittings were mostly 1.6 to 3 times too large."}, "notes": ["The gradients are for atoms at rest. Vzz is the tensor's principal value of largest size. A coupling is the size of eQVzz/h, for the isotope's tabulated quadrupole moment Q (Stone, IAEA, INDC(NDS)-0833, 2021).", "The gradients are those of the magnetic state, whose order, uneven filling of the orbitals or slight distortion can give a site a gradient or an asymmetry that the structure's symmetry forbids. Where it makes a site's atoms differ, the largest is given. An NQR line leaves out the hyperfine field of that order, which would split it.", "The remaining notes are on the crystal's structure and ground state.", "r²SCAN can give a metal moments that are too large, or that the real one lacks, and can choose the wrong order."], "caution": "Some of these results are doubtful; see the notes after them.", "structure": {"cell": {"a": 4.498, "b": 5.619, "c": 4.98}, "sites": [["Mn", "8d", 0.2608, 0.121, 0.0841], ["C", "4c", 0, 0.3633, 0.25]], "relaxed_in": "r²SCAN", "starting_structure": "a calculated one from the Open Quantum Materials Database"}, "values": {"sites": {"Mn": {"Vzz_1e21_V_per_m2": -3.59, "asymmetry": 0.39, "Vzz_axis": "at 12° to its shortest bond (to C)", "isotope": "55Mn", "quadrupole_coupling_size_MHz": 28.6, "highest_NQR_line_MHz": 8.34}, "C": {"Vzz_1e21_V_per_m2": -0.33, "asymmetry": 0.62}}}, "ground_state": {"method": "r²SCAN", "program": "dft", "energy_above_hull_meV_per_atom": 25, "magnetic_order": "ferromagnetic"}, "notes_on_the_results": {"notes": ["By Löwdin's projections, Mn's d orbitals hold 5.73 electrons, and dxy + dx²−y² − (dxz + dyz)/2 − dz² is +0.07, with z along the axis of Vzz. These counts move charge from anions to cations, so they compare only between sites with like neighbours, and to about 0.03 electron. A positive imbalance makes Vzz more positive, but uneven p orbitals, which aren't counted, often outweigh it.", "At C, a coarser mesh of k-points may change the gradient by up to a quarter, or by 0.04 × 10²¹ V/m² where it is small.", "The remaining notes are on the crystal's structure and ground state.", "The crystal lies 25 meV per atom above another structure of this formula, one built by analogy with a form of Fe₂C, in space group Pnnm."]}, "run_times": {"this_property": ["r²SCAN single point with electric field gradients, 2 runs (12 atoms, spin-polarised): 36 s (672 k-points) and 54 s (1,440 k-points) on 16 vCPUs (AMD EPYC).", "r²SCAN single point (12 atoms, 672 k-points, spin-polarised): 40 s on 16 vCPUs (AMD EPYC).", "Together these used 35 vCPU-minutes."]}}